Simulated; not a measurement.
{"molecule": "YF", "what": "How yttrium monofluoride ionises, takes up an electron and breaks into ions, in the gas", "formula": "FY", "about": "Each species is calculated as one molecule in vacuum, in its lowest form found. Molecules are chosen to fill series, and some have never been made.", "series": ["The ions of MF, in the gas", "The ions of YX, in the gas", "The ions of YFₙ, in the gas", "Ions by the loss of F from MF, in the gas", "Ions by the loss of X from YX, in the gas", "Ions by the loss of F from YFₙ, in the gas"], "method": {"program": "PySCF 2.15.1, with density fitting. Our own code converges most of its orbitals, by direct minimisation, moves the atoms, and does some of its sums in a faster order.", "structures": "Relaxed in ωB97X-D3(BJ) and def2-TZVP (def2-SVP on C and H past 12 atoms), with core potentials beyond Kr, and with diffuse s and p functions for an anion. Differences of its forces gave the harmonic vibrations. Hirshfeld's charges and spins rest on spherical, spin-restricted Hartree–Fock atoms in their ground configurations, with fractional fillings.", "search": "A neutral's shapes, conformers and spins were searched with the learned potential OrbMol-v2, and then with DFT. Each ion was relaxed in its likely spins, first in def2-SVP, from the neutral's structure, from forms that the potential proposed and, with up to 8 atoms, from stretched and bent ones. It's the lowest form that any start reached, even if its bonds changed. Other isomers weren't searched for, and may lie lower.", "energies": "Differences of single points on those structures, with all electrons and scalar relativity (X2C), in x2c-TZVPPall with diffuse s, p and d functions (on H, x2c-TZVPall with a diffuse s). Each electronic state is the lowest found in ωB97X-D3(BJ), and the other methods start from it. Open shells are unrestricted, and so is a singlet where that was found to lower it. The main method is ωB97M-V, whose VV10 term is added after convergence, and B2GP-PLYP is a double hybrid. Each species has the spin that is lowest in ωB97M-V, unless all three other functionals put another lower. PBE0, and r²SCAN more so, tend to spread a hole or an extra electron too widely, which makes such ions too stable. An anion counts only if it holds its electron, in ωB97M-V and at its own structure, since the energy of one that doesn't depends on the basis.", "CCSD(T)": "On BHandHLYP's determinant of the same state, in x2c-QZVPPall with diffuse s to f functions (on H, x2c-TZVPPall with diffuse s and p). The empty orbitals are cut to the natural ones with fillings over about 10⁻⁴, and MP2 adds the rest. The valence is correlated, with the outer core of groups 1 to 12 and the filled d shell of groups 13 and 14. It isn't extrapolated to a complete basis.", "shared_terms": "Every method's value includes the same spin–orbit shift, from two-component X2C with Boettger's screening, in a split-valence basis, with 30% exact and 70% non-collinear Slater exchange, whose spin part is scaled where a transition metal's spin would otherwise change. In tests that scaling itself lowered a state by up to 0.14 eV (2% of an ionisation energy), and which states had it isn't recorded. The shift can also miss much of a degenerate level's lowering, which matters most in small radicals of heavy metals. Adiabatic values and thresholds are for 0 K, with the same unscaled zero-point energies. Vertical ones have none. An affinity is positive where the anion lies below the neutral.", "neutrals_whose_search_was_refined_in_PBE0-D3(BJ)_in_dft": ["YF"]}, "checks_against_measurements": ["On 24 measured vertical ionisation energies of transition metals' compounds (d⁰ and d¹⁰ halides and oxides, metallocenes and two carbonyls), ωB97M-V is off by a mean of 0.22 eV (2.3%), which passes the limit of 5% that was set beforehand, as do its trends. It had no case like this one, so this counts as unchecked.", "On 23 measured adiabatic ionisation energies of transition metals' compounds (small oxides, carbonyls, Cp compounds and three monofluorides), ωB97M-V is off by a mean of 0.22 eV (2.9%), which passes the limit of 5% that was set beforehand, as do its trends. Its mean signed error is -1.8%, and its largest is 0.68 eV. Its differences between related molecules are 16% off, and 37 of the 38 that are clearly not zero have the right sign. The other methods' mean errors are PBE0-D3(BJ) 2.4% on 23, r²SCAN-D4 2.7% on 23, B2GP-PLYP-D3(BJ) 7.1% on 23, CCSD(T) 1.7% on 14.", "On 36 measured adiabatic electron affinities of transition metals' compounds (mostly oxides and carbonyls, with only two halides), ωB97M-V is off by a mean of 0.20 eV (9.8%), which passes the limit of 12% that was set beforehand, as do its trends. It had no case like this one, so this counts as unchecked.", "On 14 measured vertical detachment energies (two thirds of them of metal halides' closed-shell anions), ωB97M-V is off by a mean of 0.13 eV (2.7%), but that is too few to judge. It gave no value for 1 more. Its mean signed error is -2.0%, and its largest is 0.22 eV. Its differences between related molecules are 17% off, and 5 of the 5 that are clearly not zero have the right sign. The other methods' mean errors are PBE0-D3(BJ) 11.1% on 14, r²SCAN-D4 15.0% on 14, B2GP-PLYP-D3(BJ) 5.4% on 14, CCSD(T) 1.2% on 14.", "On 16 measured thresholds of dissociative ionisation (of halomethanes, three hydrides and three carbonyls), ωB97M-V is off by a mean of 0.25 eV (2.1%), which passes the limit of 3% that was set beforehand, as do its trends. It had no case like this one, so this counts as unchecked.", "Vertical affinities and the other thresholds have no check of their own."], "check_of_the_search": "120 of these molecules, of up to 25 atoms, were drawn at random and calculated again from other starts, with twice the search. Of 63 main-group ones, 59 kept their ionisation energies and adiabatic affinity within 0.05 eV (about 0.5% of an ionisation energy), and in 1 a value changed by over 0.2 eV or only one search found the ion. Of 57 with a transition metal, 54 kept their ionisation energies and adiabatic affinity within 0.05 eV (about 0.5% of an ionisation energy), and in none a value changed by over 0.2 eV or only one search found the ion.", "check_in_a_second_code": "Psi4 1.11 repeated ωB97M-V's single points for 56 small molecules drawn at random, from its own first guess and with no search for the electronic state. Of 99 adiabatic ionisation energies and affinities, 88 agree within 0.02 eV (about 0.2% of an ionisation energy, or 1% of an affinity), and 9 differ by over 0.1 eV. In 8 of those Psi4's total energies are the higher, as they would be if it stopped in a higher state. The median difference is 0.3 meV. ", "doubts": ["One determinant may give only part of the spin–orbit lowering of the free Y, so thresholds that produce it may be too high.", "Some of these results are doubtful; see the notes after them."], "ionisation": {"vertical_ionisation_energy": {"eV": {"ωB97M-V": 6.68, "PBE0-D3(BJ)": 6.51, "r²SCAN-D4": 6.22, "B2GP-PLYP-D3(BJ)": 6.61, "CCSD(T)": 6.73}, "agreement": "They agree on its sign, and span 0.51 eV (8% of ωB97M-V's).", "of_which_eV": {"spin–orbit": 0.0}}, "adiabatic_ionisation_energy": {"eV": {"ωB97M-V": 6.66, "PBE0-D3(BJ)": 6.47, "r²SCAN-D4": 6.19, "B2GP-PLYP-D3(BJ)": 6.58, "CCSD(T)": 6.7}, "agreement": "They agree on its sign, and span 0.51 eV (8% of ωB97M-V's).", "of_which_eV": {"zero-point": 0.0, "spin–orbit": 0.0}}, "the_ion's_relaxation_from_the_neutral's_structure_in_ωB97M-V_eV": -0.03, "the_orbital_that_is_emptied_in_ωB97M-V": {"percent_on": {"Y 5s": 88, "Y 4d": 6, "beyond the free atoms' filled and partly filled shells": 5}, "rms_radius_Å": 2.1, "without_that_electron_it_is_a": "doublet"}}, "attachment": {"vertical_electron_affinity": {"eV": {"ωB97M-V": 0.08, "PBE0-D3(BJ)": 0.46, "r²SCAN-D4": 0.68, "B2GP-PLYP-D3(BJ)": 0.13, "CCSD(T)": 0.28}, "agreement": "They agree on its sign, and span 0.60 eV (750% of ωB97M-V's).", "of_which_eV": {"spin–orbit": 0.03}}, "adiabatic_electron_affinity": {"eV": {"ωB97M-V": 0.13, "PBE0-D3(BJ)": 0.45, "r²SCAN-D4": 0.71, "B2GP-PLYP-D3(BJ)": 0.11, "CCSD(T)": 0.25}, "agreement": "They agree on its sign, and span 0.60 eV (462% of ωB97M-V's).", "of_which_eV": {"zero-point": 0.01, "spin–orbit": 0.04}}, "anion's_vertical_detachment_energy": {"eV": {"ωB97M-V": 0.16, "PBE0-D3(BJ)": 0.49, "r²SCAN-D4": 0.75, "B2GP-PLYP-D3(BJ)": 0.13, "CCSD(T)": 0.28}, "agreement": "They agree on its sign, and span 0.62 eV (388% of ωB97M-V's).", "of_which_eV": {"spin–orbit": 0.04}}, "the_ion's_relaxation_from_the_neutral's_structure_in_ωB97M-V_eV": -0.04, "the_extra_electron's_orbital_in_the_relaxed_anion_in_ωB97M-V": {"percent_on": {"Y 4d": 84, "beyond the free atoms' filled and partly filled shells": 16}, "rms_radius_Å": 1.9, "without_that_electron_it_is_a": "singlet"}}, "breaking": {"a_threshold_is": "The least energy that an electron has to bring, for two parts at rest in their lowest forms. An ion can appear later than that, since no barrier or rate of breaking is calculated, and attachment happens only at the molecule's resonances, which aren't calculated either. A negative threshold means that the step gives out energy. To break a bond into neutrals or an ion pair, an electron usually has to excite the molecule first, which can take several eV more than the energy given. Only the breaks that are listed were calculated, and another, such as one within a ligand or the loss of H2 or HX, may need less.", "breaks": [{"parts": [{"species": "Y", "name": "yttrium atom", "spins": {"Y": "doublet", "Y⁺": "singlet"}, "in_ωB97M-V_eV": {"adiabatic ionisation energy": 6.17}, "notes": ["The lowest form found of Y⁻ doesn't hold its electron in ωB97M-V."]}, {"species": "F", "name": "fluorine atom", "spins": {"F": "doublet", "F⁺": "triplet", "F⁻": "singlet"}, "in_ωB97M-V_eV": {"adiabatic ionisation energy": 17.43, "adiabatic electron affinity": 3.34}}], "thresholds": [{"bond dissociation energy at 0 K": "YF → Y + F", "eV": {"ωB97M-V": 6.86, "PBE0-D3(BJ)": 6.69, "r²SCAN-D4": 6.63, "B2GP-PLYP-D3(BJ)": 6.92, "CCSD(T)": 7.0}, "agreement": "They agree on its sign, and span 0.37 eV (5% of ωB97M-V's).", "of_which_eV": {"zero-point": -0.04, "spin–orbit": -0.05}}, {"dissociative ionisation": "e⁻ + YF → Y⁺ + F + 2 e⁻", "eV": {"ωB97M-V": 13.03, "PBE0-D3(BJ)": 12.94, "r²SCAN-D4": 12.79, "B2GP-PLYP-D3(BJ)": 13.05, "CCSD(T)": 13.11}, "agreement": "They agree on its sign, and span 0.32 eV (2% of ωB97M-V's).", "of_which_eV": {"zero-point": -0.04, "spin–orbit": -0.02}, "dissociation_energy_of_YF⁺_into_these_in_ωB97M-V_eV": 6.37}, {"dissociative ionisation": "e⁻ + YF → Y + F⁺ + 2 e⁻", "eV": {"ωB97M-V": 24.29, "PBE0-D3(BJ)": 24.12, "r²SCAN-D4": 24.15, "B2GP-PLYP-D3(BJ)": 24.29, "CCSD(T)": 24.33}, "agreement": "They agree on its sign, and span 0.21 eV (1% of ωB97M-V's).", "of_which_eV": {"zero-point": -0.04, "spin–orbit": -0.04}, "dissociation_energy_of_YF⁺_into_these_in_ωB97M-V_eV": 17.63}, {"dissociative attachment": "e⁻ + YF → Y + F⁻", "eV": {"ωB97M-V": 3.53, "PBE0-D3(BJ)": 3.47, "r²SCAN-D4": 3.34, "B2GP-PLYP-D3(BJ)": 3.57, "CCSD(T)": 3.66}, "agreement": "They agree on its sign, and span 0.32 eV (9% of ωB97M-V's).", "of_which_eV": {"zero-point": -0.04, "spin–orbit": -0.04}, "dissociation_energy_of_YF⁻_into_these_in_ωB97M-V_eV": 3.66}, {"ion pair": "e⁻ + YF → Y⁺ + F⁻ + e⁻", "eV": {"ωB97M-V": 9.69, "PBE0-D3(BJ)": 9.72, "r²SCAN-D4": 9.5, "B2GP-PLYP-D3(BJ)": 9.69, "CCSD(T)": 9.77}, "agreement": "They agree on its sign, and span 0.27 eV (3% of ωB97M-V's).", "of_which_eV": {"zero-point": -0.04, "spin–orbit": -0.01}}]}], "notes": ["In ωB97M-V the lowest dissociative ionisation here is e⁻ + YF → Y⁺ + F + 2 e⁻, at 13.03 eV. It's the lowest in the other methods too."]}, "structures": [{"species": "YF", "spin": "singlet", "in_ωB97X-D3(BJ)": {"parts": [{"part": "Y", "count": 1, "Hirshfeld_charge_e": 0.34}, {"part": "F", "count": 1, "distances_Å": {"Y–F": 1.942}, "Hirshfeld_charge_e": -0.34}], "zero_point_energy_eV": 0.039, "harmonic_wavenumbers_cm⁻¹": "628", "atoms_Å": "Y 0.000 0.000 0.000; F 0.276 0.647 1.810"}}, {"species": "YF⁺", "spin": "doublet", "⟨S²⟩_in_ωB97M-V": 0.75, "starts_relaxed": {"by DFT": 4}, "in_ωB97X-D3(BJ)": {"parts": [{"part": "Y", "count": 1, "Hirshfeld_charge_e": 1.26, "Hirshfeld_spin": 0.99}, {"part": "F", "count": 1, "distances_Å": {"Y–F": 1.889}, "Hirshfeld_charge_e": -0.26, "Hirshfeld_spin": 0.01}], "zero_point_energy_eV": 0.044, "harmonic_wavenumbers_cm⁻¹": "704", "atoms_Å": "Y 0.000 0.000 0.000; F 0.316 0.593 1.765"}}, {"species": "YF⁻", "spin": "doublet", "⟨S²⟩_in_ωB97M-V": 0.75, "spins_relaxed": ["doublet", "quartet"], "starts_relaxed": {"by DFT": 5}, "in_ωB97X-D3(BJ)": {"parts": [{"part": "Y", "count": 1, "Hirshfeld_charge_e": -0.61, "Hirshfeld_spin": 1.0}, {"part": "F", "count": 1, "distances_Å": {"Y–F": 1.992}, "Hirshfeld_charge_e": -0.39, "Hirshfeld_spin": 0.0}], "zero_point_energy_eV": 0.03, "harmonic_wavenumbers_cm⁻¹": "486", "atoms_Å": "Y 0.000 0.000 0.000; F 0.287 0.713 1.838"}}], "notes_on_the_results": {"doubts": ["The methods disagree on the spin of Y⁺: the triplet is lower in PBE0-D3(BJ) and r²SCAN-D4, by up to 0.10 eV. The relaxed Y⁺ is taken as the singlet in every method.", "In ωB97M-V, Y⁺ is a mixture of spins (⟨S²⟩ is 0.51, against 0.00 for a pure singlet), and no energy is corrected for that.", "In the reference determinant of B2GP-PLYP-D3(BJ), YF⁻ at the neutral's structure is a mixture of spins (⟨S²⟩ is 0.97, against 0.75 for a pure doublet), which makes B2GP-PLYP-D3(BJ) less sure.", "YF⁻ holds its electron so weakly that more diffuse functions might bind it markedly more."]}, "run_times": ["ωB97X-D3(BJ) relaxations of a neutral species, with its vibrations, and its single points in four functionals and with spin–orbit coupling, and its ions at that structure, its Hartree–Fock orbitals and its dipole in small fields, in PySCF, 3 runs (1 to 2 atoms): 14 to 151 s each on 4 vCPUs (AMD EPYC).", "CCSD(T) in a quadruple-zeta basis, in PySCF, 8 runs (1 to 2 atoms): 7 to 139 s each on 4 vCPUs (AMD EPYC).", "ωB97X-D3(BJ) relaxations of a cation, with its vibrations, and its single points in four functionals and with spin–orbit coupling, in PySCF, 3 runs (1 to 2 atoms): 10 to 65 s each on 4 vCPUs (AMD EPYC).", "ωB97X-D3(BJ) relaxations of an anion, with its vibrations, and its single points in four functionals and with spin–orbit coupling, in PySCF, 2 runs (1 to 2 atoms): 13 to 231 s each on 4 vCPUs (AMD EPYC).", "ωB97X-D3(BJ) relaxations of an anion, in PySCF (1 atoms): 60 s on 4 vCPUs (AMD EPYC)."]}